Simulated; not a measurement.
{"series": "The Ni adatom on Ni2Al3 (D513)", "what_changes": "the face", "about": "These values are gathered from the members' own records, and the series may have further members that aren't given here. A pair of members is compared in the methods that have both. The methods disagree on it if two put it in opposite orders, each by more than any stated margin, and it's otherwise too close to tell if one is within that margin. Signs are counted likewise. A percentage is null where the mean size is within the margin. Agreement between methods doesn't show that they're right.", "quantities": [{"quantity": "its migration barrier in the easiest direction, in eV", "methods_and_checks": ["Plane-wave DFT, on the structures of each member's meta-GGA, which began from a learned potential's search. PBEsol and RPBE are single points. A migration barrier is the highest saddle of the lowest route found on which the defect advances without end, over the lowest form that has the same atoms, which needn't lie on that route. The faces are bare and relaxed, and are ideal cuts unless a note says otherwise. A plane's energy here is the mean of an ideal cut's two sides, so a single face of another plane can be lower. This method missed its lab check. The main method differed from 11 measured barriers of a metal's own adatom, on faces of Al, Cu, Ir, Rh and W, by 22% on average (9 too high), and gave no value for 1 more. Our limit for passing is 20%. Vacancies, formation energies and compounds' faces are unchecked."], "members": [{"member": "(0001)", "note": "Its cell has 90 sites. In r²SCAN the Al adatom on (0001) forms for under 0.15 eV, so in equilibrium this face wouldn't stay as it was cut.", "r²SCAN": 1.59, "PBEsol": 1.55, "RPBE": 1.36}, {"member": "(01-11)", "note": "Its cell has 85 sites. On the potential it also had a lower form that was too wide, deep or tangled to be followed. The search found other magnetic states, lower by up to 0.12 eV in r²SCAN. Their energies are used, but their structures weren't relaxed again. r²SCAN tends to overstate metals' magnetism. In r²SCAN the Ni vacancy on (01-11) forms for under 0.15 eV, so in equilibrium this face wouldn't stay as it was cut.", "r²SCAN": 1.16, "PBEsol": 1.13, "RPBE": 1.0}, {"member": "(10-10)", "note": "Its cell has 104 sites. On the potential it also had a lower form that was too wide, deep or tangled to be followed.", "r²SCAN": 1.2, "PBEsol": 1.15, "RPBE": 0.9}, {"member": "(10-11)"}, {"member": "(11-20)", "note": "Its cell has 100 sites. From the route's own lowest form its barrier is 0.12 eV in r²SCAN. The search found other magnetic states, lower by up to 0.23 eV in r²SCAN. Their energies are used, but their structures weren't relaxed again. r²SCAN tends to overstate metals' magnetism. In r²SCAN the Al adatom on (11-20) forms for under 0.15 eV, so in equilibrium this face wouldn't stay as it was cut.", "r²SCAN": 2.31, "PBEsol": 2.48, "RPBE": 2.11}]}, {"quantity": "its activation energy in the easiest direction, with its effective formation from the bulk at the exact composition, in eV", "methods_and_checks": ["Plane-wave DFT, on the structures of each member's meta-GGA, which began from a learned potential's search. PBEsol and RPBE are single points. A migration barrier is the highest saddle of the lowest route found on which the defect advances without end, over the lowest form that has the same atoms, which needn't lie on that route. The faces are bare and relaxed, and are ideal cuts unless a note says otherwise. A plane's energy here is the mean of an ideal cut's two sides, so a single face of another plane can be lower. This method missed its lab check. The main method differed from 11 measured barriers of a metal's own adatom, on faces of Al, Cu, Ir, Rh and W, by 22% on average (9 too high), and gave no value for 1 more. Our limit for passing is 20%. Vacancies, formation energies and compounds' faces are unchecked."], "members": [{"member": "(0001)", "note": "Its cell has 90 sites. In r²SCAN the Al adatom on (0001) forms for under 0.15 eV, so in equilibrium this face wouldn't stay as it was cut.", "r²SCAN": 2.37, "PBEsol": 2.38, "RPBE": 1.95}, {"member": "(01-11)", "note": "Its cell has 85 sites. On the potential it also had a lower form that was too wide, deep or tangled to be followed. The search found other magnetic states, lower by up to 0.12 eV in r²SCAN. Their energies are used, but their structures weren't relaxed again. r²SCAN tends to overstate metals' magnetism. In r²SCAN the Ni vacancy on (01-11) forms for under 0.15 eV, so in equilibrium this face wouldn't stay as it was cut.", "r²SCAN": 2.5, "PBEsol": 2.51, "RPBE": 2.12}, {"member": "(10-10)", "note": "Its cell has 104 sites. On the potential it also had a lower form that was too wide, deep or tangled to be followed.", "r²SCAN": 2.3, "PBEsol": 2.21, "RPBE": 1.77}, {"member": "(10-11)"}, {"member": "(11-20)", "note": "Its cell has 100 sites. From the route's own lowest form its barrier is 0.12 eV in r²SCAN. The search found other magnetic states, lower by up to 0.23 eV in r²SCAN. Their energies are used, but their structures weren't relaxed again. r²SCAN tends to overstate metals' magnetism. In r²SCAN the Al adatom on (11-20) forms for under 0.15 eV, so in equilibrium this face wouldn't stay as it was cut.", "r²SCAN": 2.61, "PBEsol": 2.8, "RPBE": 2.37}]}]}